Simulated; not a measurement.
{"formula": "TiNi", "space_group": "Pm-3m", "property": "the elastic constants, and the bulk, shear and Young's moduli", "method": {"name": "small strains, starting from the crystal as relaxed in r²SCAN+rVV10", "program": "our DFT code", "run_in": "r²SCAN+rVV10", "as_run": ["Our DFT code strained the relaxed crystal, in r²SCAN+rVV10."], "in_general": "The cell is strained slightly along each independent direction, its atoms are relaxed, and the elastic constants are read from the stresses, in the ground state's own method and magnetic order. The moduli are Hill's means for a dense polycrystal at 0 K. They say how a perfect crystal gives at first, and nothing of when it yields or breaks. Our DFT code, VASP or ABINIT gives the forces and stresses, and our own scripts fit the constants to them. Outside our DFT code they also relax the atoms, and they correct VASP's stress for its cutoff."}, "notes": ["Our DFT code strained the relaxed crystal, in r²SCAN+rVV10."], "structure": {"cell": {"a": 2.98}, "sites": [["Ti", "1a", 0, 0, 0], ["Ni", "1b", 0.5, 0.5, 0.5]], "relaxed_in": "r²SCAN+rVV10", "starting_structure": "a calculated one from the Materials Project"}, "values": {"bulk_modulus_in_GPa": 179, "shear_modulus_in_GPa": 35, "Young's_modulus_in_GPa": 99}, "notes_on_the_results": {"notes": ["Elastic constants in GPa (atoms relaxed under strains of about 2%): C₁₁ = 208, C₁₂ = 164, C₄₄ = 48.9.", "A polycrystal, by Hill's mean: bulk modulus 179 GPa, shear modulus 35.3 GPa, Young's modulus 99.5 GPa, Poisson's ratio 0.41."]}, "run_times": {"this_calculation": ["Our DFT code, r²SCAN+rVV10 relaxation in a fixed cell for the elastic constants, 2 runs (2 atoms, 27×27×27 k-mesh, 1 step): 21 to 22 s each on 16 vCPUs (Intel Xeon)."]}}